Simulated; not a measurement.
{"formula": "Ni2RhCu2", "space_group": "C2/m", "property": "orbital make-up of the electronic states", "method": {"name": "r²SCAN, with Löwdin's projections of the states", "program": "our DFT code", "known_error": "In our tests on 61 crystals, our DFT code and VASP agreed within 0.05 eV on a centre and 1 point on a share nine times in ten, but another choice of orbitals often changes a share by 10 to 60% of itself, and typically moves a centre by 0.1 eV, or by 0.3 for an early metal's d and 0.7 for a metal's p."}, "notes": ["Our DFT code projects the states on free atoms' orbitals, made orthogonal by Löwdin's method, and our own script averages over energy, so counts and shares are approximate.", "A shell's centre is the mean energy of the middle 80% of its filled states, over all its element's atoms, and its marks are the means around their 10% and 90% points. Its count includes its share of the bonds, so a formally empty shell has one too.", "Energies are from the Fermi level, and states are counted down to −12 eV. A shell may have gaps between its marks, so its centre is a mean and needn't be a level. Weight in a distant band can pull a mark far out, and the centre too.", "Densities of states are of both spins, and are converged to about 5%, except beside narrow peaks and in dips. Those at the Fermi level are averaged over about 0.1 eV, so beside a steep edge they take in its tail.", "The rest of the states lies in shells that aren't named, such as most elements' outer s, or in no orbital, as between the atoms. Most metals' empty p shells aren't projected on, so their neighbours' counts and shares take in part of that weight.", "The remaining notes are on the crystal's structure and ground state.", "r²SCAN can give a metal moments that are too large, or that the real one lacks, and can choose the wrong order."], "values": {"filled_shells": {"Ni 3d": {"electrons_per_atom": 8.8, "centre_eV": -1.97, "lower_mark_eV": -4.1, "upper_mark_eV": -0.6}, "Rh 4d": {"electrons_per_atom": 8.5, "centre_eV": -2.82, "lower_mark_eV": -5.1, "upper_mark_eV": -0.5}, "Cu 3d": {"electrons_per_atom": 9.7, "centre_eV": -2.98, "lower_mark_eV": -4.5, "upper_mark_eV": -1.4}}, "states_at_the_fermi_level_per_eV_per_atom": 0.96, "mean_states_per_eV_per_atom_in_ranges_from_the_fermi_level": {"−1.5 to 0 eV": 1.61, "−0.3 to 0 eV": 0.99, "0 to 0.3 eV": 0.94, "0 to 1.5 eV": 0.52}, "shares_at_the_fermi_level_percent": {"Ni 3d": 52, "Rh 4d": 27, "Cu 3d": 11, "the rest": 10}, "states_at_the_fermi_level_per_eV_per_atom_of_its_element": {"Ni 3d": 1.25, "Rh 4d": 1.3, "Cu 3d": 0.27}}, "structure": {"cell": {"a": 8.069, "b": 3.573, "c": 5.717, "beta": 135.07}, "sites": [["Ni", "4i", 0.397, 0, 0.1986], ["Rh", "2a", 0, 0, 0], ["Cu", "4i", 0.1952, 0, 0.5967]], "relaxed_in": "r²SCAN", "starting_structure": "a calculated one from the Alexandria database"}, "ground_state": {"method": "r²SCAN", "program": "our DFT code", "energy_above_hull_meV_per_atom": 62, "magnetic_order": "ferromagnetic"}, "notes_on_the_results": {"notes": ["Within 1.5 eV of the Fermi level the density of states, per eV and atom and averaged over about 0.1 eV, is highest (2.30) at the lower end of that range. Within 1.5 eV of the Fermi level it is lowest (0.29) at the upper end of that range."]}, "run_times": {"this_property": ["Our DFT code, r²SCAN single point with density of states (5 atoms, 12×12×12 k-mesh, 22×22×22 k-mesh for the density of states, spin-polarised): 1.7 min on 16 vCPUs (AMD EPYC)."]}}